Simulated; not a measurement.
{"formula": "Ba2Y2O5", "space_group": "P4/mmm", "property": "Seebeck coefficient against doping and temperature", "of": {"carriers": "electrons"}, "method": {"name": "Boltzmann equation at a constant relaxation time, on HSE06's bands with spin–orbit coupling, as our own script fitted them to its levels and r²SCAN's", "program": "The DFT code and BoltzTraP2 26.3.1", "known_error": "In our only tests with gaps over 1 eV in r²SCAN, on three oxides and TiCoSb, whose gaps reach 2.2 eV, it fell short of all 14 measured coefficients, typically by a third. Our checks add no k-points between the lines that a note describes, so a value can occasionally be off by several times what they show, above all where many bands cross near an edge, as in a supercell."}, "notes": ["Each mass is that of one parabolic band with as many electrons and the same conductivity or Seebeck coefficient.", "The values without an axis are for grains of all orientations side by side.", "While one sign of carrier conducts, the coefficient depends on how the relaxation time changes with energy, and not on its length. The second set of values has scattering in proportion to the density of states, which in doped crystals missed measurements by more, nearly always falling short, and sometimes had the wrong sign.", "The highest power factor is sought among the dopings of 10¹⁷ to 10²¹ per cm³ that give the coefficient the carriers' own sign, and leave the Fermi level within 0.5 eV of the gap.", "Doping only moves the Fermi level in the static crystal's bands, which is crude at 10²¹ per cm³. Phonon drag and polarons are left out, and whether the crystal can be so doped or so heated isn't calculated.", "The remaining notes are on the crystal's structure and ground state.", "The gap in r²SCAN is typically 20 to 30% too narrow, by our tests."], "caution": "The crystal's structure or ground state is in some doubt; see the notes after the results.", "values": {"net_doping_per_cm3": [1e+18, 1e+19, 1e+20, 1e+21], "seebeck_coefficient_microvolt_per_K": {"300 K": [-453, -259, -96, -27], "600 K": [-543, -347, -163, -53], "900 K": [-599, -401, -212, -78]}, "seebeck_coefficient_with_scattering_by_density_of_states_microvolt_per_K": {"300 K": [-408, -216, -65, -1], "600 K": [-494, -298, -119, -15], "900 K": [-544, -346, -159, -31]}, "seebeck_coefficient_by_axis_microvolt_per_K": {"a": {"300 K": [-455, -261, -98, -33], "600 K": [-548, -352, -169, -62], "900 K": [-607, -410, -221, -88]}, "c": {"300 K": [-450, -256, -92, -13], "600 K": [-536, -339, -154, -32], "900 K": [-585, -387, -196, -55]}}, "conductivity_over_relaxation_time_1e18_per_ohm_m_s": {"300 K": [0.038, 0.38, 3.7, 28], "600 K": [0.037, 0.36, 3.5, 28], "900 K": [0.035, 0.35, 3.4, 28]}, "conductivity_over_relaxation_time_by_axis_1e18_per_ohm_m_s": {"a": {"300 K": [0.033, 0.33, 3.2, 30], "600 K": [0.032, 0.32, 3.2, 30], "900 K": [0.032, 0.32, 3.2, 30]}, "c": {"300 K": [0.049, 0.48, 4.5, 25], "600 K": [0.045, 0.45, 4.2, 24], "900 K": [0.041, 0.4, 3.8, 24]}}, "fermi_level_above_the_conduction_band_bottom_eV": {"300 K": [-0.07, -0.01, 0.1, 0.43], "600 K": [-0.2, -0.07, 0.08, 0.42], "900 K": [-0.35, -0.17, 0.04, 0.4]}, "conductivity_mass_in_electron_masses": {"300 K": [0.74, 0.74, 0.77, 1.0], "600 K": [0.77, 0.77, 0.8, 1.0], "900 K": [0.81, 0.81, 0.83, 1.0]}, "seebeck_mass_in_electron_masses": {"300 K": [0.73, 0.73, 0.74, 0.9], "600 K": [0.74, 0.74, 0.74, 0.9], "900 K": [0.75, 0.75, 0.76, 0.91]}, "highest_power_factor_over_relaxation_time_1e10_W_per_m_K2_s": {"300 K": 3.5, "600 K": 9.6, "900 K": 18}, "doping_at_that_power_factor_per_cm3": {"300 K": 5e+19, "600 K": 1e+20, "900 K": 3e+20}, "seebeck_coefficient_at_that_power_factor_microvolt_per_K": {"300 K": -132, "600 K": -137, "900 K": -127}, "gap_of_these_bands_eV": 3.54}, "structure": {"cell": {"a": 4.388, "c": 8.414}, "sites": [["Ba", "1a", 0, 0, 0], ["Ba", "1b", 0, 0, 0.5], ["Y", "2h", 0.5, 0.5, 0.2504], ["O", "1c", 0.5, 0.5, 0], ["O", "4i", 0, 0.5, 0.2917]], "relaxed_in": "r²SCAN", "starting_structure": "a calculated one from the Open Quantum Materials Database"}, "ground_state": {"method": "r²SCAN", "program": "dft", "energy_above_hull_meV_per_atom": 103, "magnetic_order": "none"}, "notes_on_the_results": {"notes": ["The bands are r²SCAN's, corrected by a fit to HSE06's own levels at 42 k-points. Near the edges the fit misses a point that is left out of it by about 2 meV, on average.", "The bands have a gap of 3.54 eV, against a gap of 2.54 eV in r²SCAN with spin–orbit coupling.", "Within 0.3 eV of their bottom, the conduction bands have minima at M (one valley). Valleys with a barrier of under 15 meV between them count as one. Where two bands cross, the interpolation can make the crossing look like a valley.", "The sums count the calculated bands' states within 1.2 eV of the band edges, with BoltzTraP2's limit on the Fermi function's argument (fd._FD_XMAX) set to 60. For the second set, our script finds the mean squared velocity at each energy in bins of 0.005 meV, on up to eight randomly shifted k-meshes.", "BoltzTraP2 interpolated the bands from 255 k-points that symmetry leaves distinct, and misses further points near the edges by about 1 meV. The crystal's lattice planes lie up to 8.4 Å apart, so each k-point near a band edge was put on a line of 12 across the zone, at right angles to those planes. As a check, the sums were repeated with lines of half as many, and with a Fourier series that is smoother from one line to the next, each time with other random shifts. That changes the given tables of Seebeck coefficients and conductivities by 1% or less, with a coefficient's size taken as at least 86 μV/K and at most 500.", "The remaining notes are on the crystal's structure and ground state.", "Another structure of this formula, one built by analogy in space group Pbam, lies 52 meV per atom below the crystal."]}, "run_times": {"this_property": ["r²SCAN+SOC single point with band energies, 2 runs (9 atoms, 64 k-points): 9 s (bands at 32 k-points) and 15 s (bands at 55 k-points) on 16 vCPUs (Intel Xeon).", "r²SCAN+SOC single point with band energies, 3 runs (9 atoms, 64 k-points): from 16 s (bands at 12 k-points) to 22 s (bands at 14 k-points) on 4 vCPUs (Intel Xeon), summing to 58 s.", "Gaussian-process model of a hybrid's correction to the bands, 3 runs: 1 to 2 s each on 4 vCPUs (Intel Xeon), summing to 5 s.", "HSE06+SOC single point with band energies, 2 runs (9 atoms, 75 k-points, light settings): 83 s (bands at 12 k-points) and 90 s (bands at 18 k-points) on 16 vCPUs (Intel Xeon).", "r²SCAN+SOC single point with band energies (9 atoms, 64 k-points, bands at 172 k-points): 41 s on 16 vCPUs (Intel Xeon).", "BoltzTraP2, band interpolation and Boltzmann transport, 3 runs (9 atoms, 10 bands): from 20 s to 26 s (both of those: 255 irreducible k-points) on 4 vCPUs (AMD EPYC), summing to 67 s.", "BoltzTraP2, band interpolation and search for valleys (9 atoms, 10 bands, 89 irreducible k-points): 3 s on 4 vCPUs (AMD EPYC).", "Together these used 72 vCPU-minutes."]}}